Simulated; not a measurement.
{"formula": "NaLiMoO4", "space_group": "Cmcm", "property": "spin–orbit splittings at the band edges", "method": {"name": "r²SCAN with spin–orbit coupling", "program": "dft", "known_error": "In our tests on 11 semiconductors with no atom heavier than tellurium, r²SCAN's split-off energies were typically 5% under the measured ones (in Carrier and Wei, arXiv:cond-mat/0403409), while its gaps are usually too narrow, and its spin splittings have had only one test against measurement (Sakano et al., arXiv:1205.3005)."}, "notes": ["The bands, and so the gap, were made self-consistent with spin–orbit coupling, with no atom moved.", "The crystal has an inversion, which with time reversal keeps every level twofold, so no band's spins are split.", "Coordinates of k are in the reciprocal axes of the conventional cell.", "The remaining notes are on the crystal's structure and ground state.", "In a wide-gap oxide of Ti, V, Nb, Ta, Mo or W, the gap in r²SCAN is typically 0 to 15% below the measured edge of absorption, by our tests."], "structure": {"cell": {"a": 6.26, "b": 9.247, "c": 6.461}, "sites": [["Na", "4a", 0, 0, 0], ["Li", "4c", 0, 0.3391, 0.25], ["Mo", "4c", 0, 0.6362, 0.25], ["O", "8f", 0, 0.2567, 0.5234], ["O", "8g", 0.2197, 0.5153, 0.25]], "relaxed_in": "r²SCAN", "starting_structure": "a calculated one from the Alexandria database"}, "values": {"r²SCAN_gap_without_the_coupling_eV": 4.65, "r²SCAN_gap_with_the_coupling_eV": 4.65, "valence_top_at": "zone-boundary point k = (0, 1, 0)", "conduction_bottom_at": "Γ", "valence_spin_splitting_meV": 0, "valence_spin_splitting_coefficient_α_eV_Å": 0, "conduction_spin_splitting_meV": 0, "conduction_spin_splitting_coefficient_α_eV_Å": 0}, "ground_state": {"method": "r²SCAN", "program": "dft", "energy_above_hull_meV_per_atom": 33, "magnetic_order": "none"}, "notes_on_the_results": {"notes": ["Without the coupling, neither edge is a threefold level that lies clear of the other bands, so no split-off energy is given."]}, "run_times": {"this_property": ["r²SCAN+SOC single point with band energies (14 atoms, 48 k-points, with a search for the band edges over many further k-points): 9 s on 16 vCPUs (Intel Xeon)."]}}